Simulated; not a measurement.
{"material": "amorphous SiO₂/largely crystalline HfO₂ with an oxide layer of Sm, at 10.9×10¹⁴ cations/cm²", "family": "thinner and thicker dipole layers between amorphous silica and largely crystalline hafnia", "design": {"dopant": "Sm", "codopant": null, "share": 50, "cations": 12}, "added_cations_1e14_per_cm2": {"Sm": 10.88}, "method": "Learned potentials made this structure. NEP89 quenched the two films, and PET-MAD relaxed them, and then, with every mass set to 25 u, melted the middle of the stack at 5000 K, held it at 3200 K for 4.5 ps, cooled it to 1400 K in 9 ps and then to 100 K, and relaxed it. r²SCAN in our DFT code at 500 eV (PAW, Γ point, dipole correction) then relaxed it for up to 12 steps, towards 0.12 eV/Å. Atoms tagged 0 stayed where the potentials put them, and those tagged 2 moved as one body. The undoped stacks' and crystalline oxides' values were calculated beforehand in our DFT code, with the same PAW files. A threshold shift is the vacuum step of a blank, which is the same stack with a layer of HfO₂, less this stack's. The learned potential is poor for open 4f shells, so it melted Y in place of Sm, and only the DFT relaxation tells the two apart. There Sm is trivalent, with its 4f electrons held in the core, so their levels are left out of the gap. The blank's layer has as many cations as this one. What HSE06 adds to the blank is taken from a blank with eight. No cell was tested for whether bonds still join the silica to the hafnia.", "check_against_measurements": "At this dose the method failed its check. With La, Al and Y, mean shifts from the blank were 0.37 V off, where predicting no shift gives 0.29, though the three came out in the measured order. From the stack with no layer, which wasn't the check's zero, they were 0.20 V off. The measured values were interpolated or scaled from other doses, and the other elements and quantities are unchecked at this one. No measured shift was compared for Sm.", "limits": "There is no silicon channel, gate metal or fixed charge, and the layer was put at the interface by hand. The potentials have no explicit long-range electrostatics. PET-MAD's energies favour large dipoles more than r²SCAN's do, so it probably exaggerates differences between layers. The slab's free faces can set its gap. The melt's height is fixed by an assumed volume for each oxide, which the added thickness mostly repeats.", "note": "This is one small glass. Its step scatters from glass to glass by 0.6 to 1.2 V, depending on the layer, so only the mean of many is a prediction. A state's shares are as our DFT code divides it among the atoms, and another division would give other shares.", "caution": "Some of these results are doubtful; see the notes after them.", "zero_of_the_shifts": "The blank only adds HfO₂ to HfO₂, which should shift nothing, yet its vacuum step lies 0.41 ± 0.05 V from that of the stack with no layer, for an unknown cause. So the zero of these shifts is unsure by about that much, and those from the blank were mostly more negative than the measured ones.", "threshold_shift_of_all_cells_V": {"mean": -0.687, "standard_error": 0.083, "cells": 125, "mean_from_the_stack_with_no_layer": -0.275}, "r2SCAN": {"vacuum_step_hafnia_less_silica_eV": 0.13, "slab_gap_eV": 3.521, "highest_filled_state_shares": {"Si": 0.0, "O": 0.94, "Hf": 0.05, "Sm": 0.01}, "lowest_empty_state_shares": {"Si": 0.18, "O": 0.65, "Hf": 0.0, "Sm": 0.17}, "threshold_shift_V": -1.479, "largest_force_left_eV_per_angstrom": 0.108, "dopants": {"Sm": {"effective_coordination_number": 5.28, "oxygen_bond_angstrom": 2.336, "share_of_its_oxygens_on_Si": 0.61, "share_of_its_oxygens_on_Hf": 0.29}}, "Si_O_Si_bridges": 38, "oxygens_on_one_Si": 20, "O_O_bonds": 0}, "structure_from_the_learned_potentials": {"cell_angstrom": [10.5, 10.5, 31.0], "elements": "Si O Si Si Si O O O O Si O O Si O O O O O Si O O Si O O Si Si O Si O Si O O O O Si O O Si O Si O O O Si Si O Si Si Si O Si O O O Si O O O O O O O O Si O O O O O Si O O O Hf Hf Hf Hf Hf Hf O Hf O Hf O O O O O Hf Hf O O O O Hf O O O Hf O O O O O Hf O O O O Hf Hf Hf Hf O O O O O O O O Hf O Hf O O O Hf O O O O Hf O O O O Hf O Hf O O Hf O O Sm O Sm O O O Sm O O O O Sm O Sm O Sm O Sm O Sm Sm O O Sm Sm Sm O O O", "tags": "111101100011101111100011001001100010010001111001001111000110010000110111121221211111212122211222211112121211212212112211112112211122112222221222111111111111111111111111111111", "positions_angstrom": [[8.723, 8.503, 17.188], [7.512, 9.539, 17.067], [6.453, 2.946, 14.637], [2.625, 7.855, 9.47], [8.864, 7.868, 6.486], [10.297, 9.798, 11.584], [0.327, 2.583, 12.042], [5.533, 2.681, 6.823], [7.373, 4.471, 6.183], [2.384, 2.802, 9.039], [3.301, 4.415, 13.174], [9.062, 4.112, 10.505], [7.326, 0.092, 13.654], [10.433, 10.126, 8.714], [3.424, 9.26, 9.367], [8.75, 0.935, 9.986], [0.649, 5.208, 11.854], [2.738, 1.662, 10.098], [7.424, 7.805, 9.362], [9.747, 3.645, 5.534], [7.304, 3.575, 8.627], [9.928, 2.061, 5.914], [5.983, 8.506, 9.019], [10.034, 9.089, 16.33], [4.35, 5.27, 8.943], [6.373, 3.944, 7.334], [2.058, 7.562, 10.951], [0.784, 9.171, 7.702], [3.167, 4.187, 8.824], [3.866, 2.908, 13.192], [10.201, 1.067, 15.404], [6.188, 0.344, 5.804], [8.029, 0.079, 7.65], [1.421, 7.861, 8.387], [0.212, 3.846, 11.055], [2.064, 2.247, 7.575], [4.922, 0.519, 8.157], [8.825, 10.171, 11.067], [10.311, 8.581, 6.565], [8.949, 4.845, 6.316], [3.718, 6.763, 9.022], [1.716, 9.001, 21.211], [4.526, 0.958, 16.862], [8.446, 4.764, 9.157], [4.958, 9.792, 9.278], [1.906, 10.106, 7.018], [2.13, 1.106, 6.442], [9.966, 10.052, 14.981], [5.07, 1.144, 6.657], [5.334, 5.141, 7.674], [4.852, 9.447, 12.14], [8.488, 9.707, 14.321], [5.354, 10.259, 10.788], [7.637, 6.137, 9.68], [7.746, 10.481, 6.044], [3.649, 1.097, 5.858], [9.071, 6.394, 5.811], [5.044, 5.032, 10.421], [6.906, 3.771, 13.343], [9.815, 1.931, 7.543], [0.899, 1.515, 5.443], [5.818, 9.936, 13.468], [9.45, 4.824, 7.873], [9.256, 0.728, 8.482], [8.181, 7.773, 7.971], [7.981, 8.925, 5.604], [4.982, 7.861, 12.017], [7.838, 0.39, 12.157], [8.751, 1.072, 5.327], [9.627, 5.909, 15.847], [8.167, 8.738, 10.488], [0.964, 3.489, 9.656], [1.855, 0.976, 21.998], [7.105, 9.113, 25.244], [5.342, 7.162, 19.905], [8.855, 6.529, 24.145], [5.352, 1.277, 24.143], [3.526, 4.834, 21.517], [5.352, 6.526, 24.146], [8.996, 3.73, 21.772], [7.178, 4.773, 21.601], [4.792, 2.68, 14.564], [8.956, 2.264, 20.251], [0.144, 6.407, 20.079], [1.851, 10.408, 25.614], [0.155, 3.443, 19.854], [0.108, 5.12, 23.666], [6.844, 0.749, 19.845], [0.104, 9.116, 25.245], [1.852, 6.527, 24.15], [0.1, 10.37, 23.661], [8.664, 2.218, 18.184], [1.924, 1.698, 18.163], [3.601, 10.365, 23.659], [0.104, 3.864, 25.247], [7.104, 2.39, 23.855], [1.851, 2.714, 25.67], [1.804, 8.269, 18.135], [8.755, 7.406, 20.289], [1.827, 3.693, 21.749], [8.853, 6.242, 22.066], [8.854, 7.965, 25.672], [5.577, 6.082, 18.287], [5.352, 10.406, 25.615], [6.992, 9.994, 21.471], [0.104, 7.646, 23.855], [0.601, 9.259, 14.11], [7.172, 3.32, 20.168], [8.851, 10.406, 25.619], [3.688, 9.988, 21.541], [8.854, 1.278, 24.144], [3.604, 9.113, 25.243], [0.079, 10.201, 21.615], [1.853, 7.967, 25.673], [5.35, 0.972, 22.0], [3.414, 6.098, 19.94], [7.105, 10.363, 23.659], [3.602, 7.64, 23.857], [5.311, 8.957, 21.908], [6.951, 8.413, 20.075], [0.086, 0.869, 20.037], [5.321, 2.284, 20.33], [0.103, 2.398, 23.852], [1.809, 2.186, 20.267], [3.484, 3.377, 19.848], [7.104, 7.64, 23.856], [8.85, 5.156, 25.616], [1.933, 7.431, 19.924], [8.791, 1.002, 21.949], [7.551, 5.83, 19.894], [5.353, 2.714, 25.669], [3.599, 5.113, 23.663], [0.166, 4.917, 21.528], [5.425, 6.194, 21.754], [7.101, 5.114, 23.661], [3.602, 2.391, 23.856], [5.351, 5.155, 25.619], [3.602, 3.862, 25.246], [8.855, 2.714, 25.672], [1.85, 1.279, 24.141], [1.886, 6.245, 22.024], [5.354, 7.965, 25.67], [7.103, 3.862, 25.244], [1.853, 5.157, 25.626], [9.252, 4.416, 16.358], [0.356, 7.508, 12.605], [9.799, 6.156, 14.211], [7.071, 4.541, 17.992], [3.655, 0.824, 20.013], [4.814, 2.532, 11.958], [9.334, 8.324, 18.651], [6.472, 3.54, 11.279], [2.699, 1.827, 13.502], [0.715, 6.052, 16.24], [8.964, 8.991, 21.552], [3.888, 8.672, 19.741], [6.853, 1.092, 17.521], [5.279, 3.716, 21.755], [1.295, 4.74, 14.267], [5.585, 2.833, 18.365], [1.657, 0.823, 11.791], [6.694, 3.394, 16.128], [0.048, 2.59, 16.945], [2.087, 6.816, 13.751], [3.982, 0.347, 14.746], [3.579, 2.958, 17.388], [3.405, 9.959, 12.629], [1.907, 3.512, 16.004], [1.538, 8.0, 15.872], [3.117, 10.103, 18.086], [3.535, 6.313, 12.06], [3.107, 9.423, 15.973], [7.036, 1.372, 14.607], [8.553, 6.962, 16.55]]}, "structure_after_r2SCAN": {"cell_angstrom": [10.5, 10.5, 31.0], "elements": "Si O Si Si Si O O O O Si O O Si O O O O O Si O O Si O O Si Si O Si O Si O O O O Si O O Si O Si O O O Si Si O Si Si Si O Si O O O Si O O O O O O O O Si O O O O O Si O O O Hf Hf Hf Hf Hf Hf O Hf O Hf O O O O O Hf Hf O O O O Hf O O O Hf O O O O O Hf O O O O Hf Hf Hf Hf O O O O O O O O Hf O Hf O O O Hf O O O O Hf O O O O Hf O Hf O O Hf O O Sm O Sm O O O Sm O O O O Sm O Sm O Sm O Sm O Sm Sm O O Sm Sm Sm O O O", "tags": "111101100011101111100011001001100010010001111001001111000110010000110111121221211111212122211222211112121211212212112211112112211122112222221222111111111111111111111111111111", "positions_angstrom": [[8.805, 8.361, 17.064], [7.602, 9.383, 16.891], [6.516, 2.824, 14.571], [2.638, 7.884, 9.449], [8.864, 7.868, 6.486], [10.236, 9.843, 11.538], [0.436, 2.763, 12.141], [5.533, 2.681, 6.823], [7.373, 4.471, 6.183], [2.384, 2.802, 9.039], [3.27, 4.271, 13.027], [9.09, 4.091, 10.478], [7.374, -0.033, 13.559], [10.433, 10.126, 8.714], [3.444, 9.275, 9.309], [8.716, 0.989, 9.959], [0.698, 5.317, 11.609], [2.78, 1.679, 10.097], [7.398, 7.798, 9.347], [9.747, 3.645, 5.534], [7.304, 3.575, 8.627], [9.928, 2.061, 5.914], [5.969, 8.475, 8.919], [10.087, 8.892, 16.119], [4.35, 5.27, 8.943], [6.373, 3.944, 7.334], [2.057, 7.676, 10.921], [0.784, 9.171, 7.702], [3.167, 4.187, 8.824], [3.875, 2.815, 13.253], [10.168, 0.988, 15.47], [6.188, 0.344, 5.804], [8.029, 0.079, 7.65], [1.421, 7.861, 8.387], [0.239, 3.889, 10.999], [2.064, 2.247, 7.575], [4.922, 0.519, 8.157], [8.777, 10.207, 11.024], [10.311, 8.581, 6.565], [8.949, 4.845, 6.316], [3.718, 6.763, 9.022], [1.968, 8.973, 21.11], [4.728, 0.937, 16.802], [8.446, 4.77, 9.161], [4.982, 9.768, 9.225], [1.906, 10.106, 7.018], [2.13, 1.106, 6.442], [10.066, 10.009, 14.906], [5.07, 1.144, 6.657], [5.334, 5.141, 7.674], [4.963, 9.318, 12.005], [8.631, 9.666, 14.127], [5.448, 10.237, 10.707], [7.652, 6.149, 9.674], [7.746, 10.481, 6.044], [3.649, 1.097, 5.858], [9.071, 6.394, 5.811], [5.081, 4.905, 10.365], [7.042, 3.545, 13.25], [9.815, 1.931, 7.543], [0.899, 1.515, 5.443], [5.995, 9.626, 13.313], [9.45, 4.824, 7.873], [9.256, 0.728, 8.482], [8.181, 7.773, 7.971], [7.981, 8.925, 5.604], [5.084, 7.76, 11.725], [7.808, 0.492, 12.095], [8.751, 1.072, 5.327], [9.675, 5.827, 15.751], [8.108, 8.781, 10.459], [0.938, 3.421, 9.614], [2.094, 0.942, 21.913], [7.364, 9.055, 25.156], [5.618, 7.075, 19.794], [9.114, 6.471, 24.057], [5.612, 1.219, 24.054], [3.793, 4.784, 21.443], [5.612, 6.469, 24.058], [9.263, 3.688, 21.685], [7.412, 4.748, 21.535], [4.837, 2.803, 14.612], [9.185, 2.229, 20.214], [0.383, 6.376, 19.991], [2.111, 10.35, 25.525], [0.408, 3.411, 19.726], [0.367, 5.062, 23.578], [7.133, 0.72, 19.791], [0.363, 9.058, 25.157], [2.112, 6.469, 24.061], [0.36, 10.312, 23.572], [8.83, 2.282, 18.172], [2.202, 1.706, 18.103], [3.861, 10.307, 23.57], [0.363, 3.806, 25.158], [7.364, 2.332, 23.766], [2.11, 2.656, 25.582], [1.983, 8.169, 18.09], [8.994, 7.374, 20.198], [2.066, 3.657, 21.669], [9.104, 6.195, 21.964], [9.114, 7.907, 25.584], [5.781, 6.055, 18.138], [5.612, 10.348, 25.527], [7.257, 9.943, 21.401], [0.364, 7.588, 23.766], [0.782, 9.397, 14.005], [7.411, 3.294, 20.14], [9.111, 10.348, 25.531], [3.966, 9.922, 21.48], [9.114, 1.22, 24.056], [3.863, 9.056, 25.155], [0.35, 10.176, 21.524], [2.113, 7.909, 25.585], [5.619, 0.911, 21.917], [3.688, 6.036, 19.856], [7.365, 10.306, 23.571], [3.862, 7.582, 23.769], [5.583, 8.911, 21.858], [7.189, 8.389, 20.004], [0.338, 0.843, 19.927], [5.574, 2.244, 20.283], [0.362, 2.34, 23.764], [2.074, 2.164, 20.21], [3.753, 3.342, 19.807], [7.364, 7.582, 23.767], [9.11, 5.098, 25.528], [2.2, 7.359, 19.89], [9.058, 0.95, 21.873], [7.71, 5.846, 19.834], [5.613, 2.656, 25.581], [3.859, 5.055, 23.575], [0.413, 4.882, 21.436], [5.669, 6.136, 21.679], [7.36, 5.056, 23.573], [3.862, 2.333, 23.767], [5.611, 5.097, 25.531], [3.862, 3.804, 25.158], [9.114, 2.657, 25.584], [2.11, 1.221, 24.053], [2.144, 6.209, 21.917], [5.613, 7.907, 25.581], [7.363, 3.804, 25.156], [2.113, 5.099, 25.537], [9.331, 4.313, 16.195], [0.295, 7.51, 12.536], [9.78, 6.133, 14.127], [7.393, 4.505, 17.885], [3.911, 0.796, 19.974], [4.826, 2.268, 12.083], [9.489, 8.234, 18.494], [6.504, 3.182, 11.177], [2.746, 1.715, 13.619], [0.738, 5.95, 16.172], [9.252, 8.95, 21.429], [4.146, 8.598, 19.7], [7.08, 1.039, 17.415], [5.526, 3.658, 21.72], [1.206, 4.512, 14.107], [5.848, 2.793, 18.324], [1.719, 0.729, 11.853], [6.89, 3.203, 16.043], [0.277, 2.571, 17.028], [2.081, 6.727, 13.666], [4.274, 0.22, 14.695], [3.86, 3.019, 17.257], [3.545, 9.848, 12.529], [2.048, 3.483, 15.871], [1.714, 7.887, 15.784], [3.321, 10.049, 18.056], [3.515, 6.234, 11.954], [3.429, 9.238, 15.912], [6.85, 1.153, 14.534], [8.573, 6.802, 16.507]]}, "notes_on_the_results": {"known_limit": "Where our DFT code holds a lanthanide's 4f shell in the core, it uses pslibrary's PAW files with an added f projector. That projector was set by agreement with VASP, so a repeat in VASP isn't wholly independent. "}, "run_times": ["melt and quench of 2 cells with the learned potential PET-MAD, 64 runs (174 atoms): 2,109 to 6,602 s each on 4 vCPUs (AMD EPYC, Intel Xeon).", "r²SCAN relaxation in our DFT code, 126 runs (174 atoms): 210 to 1,578 s each on 16 vCPUs (AMD EPYC, Intel Xeon).", "HSE06 single point in our DFT code, 4 runs (174 atoms): 785 to 1,140 s each on 16 vCPUs (AMD EPYC, Intel Xeon)."]}